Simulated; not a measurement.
{"formula": "Hf2P", "space_group": "Pnnm", "property": "relaxed structure and formation energy", "method": {"name": "r²SCAN", "program": "dft", "known_error": "On compounds other than oxides and halides in our tests, it missed measured formation enthalpies by 0.06 eV per atom and volumes by 1.6% on average. Its competing phases and elements may have used any of our builds. Put on one zero, their energies agreed within 0.13 meV per atom in nine of ten, but about one magnetic run in fifty ended in another state."}, "notes": ["A learned potential took the relaxation's first steps, and DFT finished it. No distortion of lower symmetry was looked for, except any that an order of spins or orbitals brings, so the crystal may be unstable against one.", "The values with spin–orbit coupling rest on a further run, with no atom moved. All the others leave it out.", "The hull is built from a list of measured and predicted phases of these elements, in the same method. Most of those were relaxed by a learned potential and then loosely by DFT, which in a few left the potential's cell as it was.", "In our tests the cohesive energies of 22 transition metals missed by 0.4 eV per atom on average, and a compound carries its elements' errors in proportion.", "The states at the Fermi level are averaged over about 0.1 eV.", "A label such as Hf1 counts that element's sites, in the structure's order.", "The formation energy is relative to hcp Hf and black P (measured enthalpies usually start from red P or else from white P, which lies higher)."], "structure": {"cell": {"a": 12.23, "b": 15.022, "c": 3.594}, "sites": [["Hf", "4g", 0.0253, 0.1064, 0], ["Hf", "4g", 0.089, 0.5763, 0], ["Hf", "4g", 0.3134, 0.7094, 0], ["Hf", "4g", 0.3404, 0.4781, 0], ["Hf", "4g", 0.3842, 0.9156, 0], ["Hf", "4g", 0.4018, 0.2461, 0], ["P", "4g", 0.0559, 0.2883, 0], ["P", "4g", 0.1883, 0.8503, 0], ["P", "4g", 0.2546, 0.0914, 0]], "relaxed_in": "r²SCAN", "before_relaxation": {"source": "a calculated one from the Materials Project", "space_group": "Pnnm", "cell": {"a": 12.22, "b": 15.008, "c": 3.585}, "sites": [["Hf", "4g", 0.0257, 0.1062, 0], ["Hf", "4g", 0.0884, 0.5762, 0], ["Hf", "4g", 0.313, 0.7094, 0], ["Hf", "4g", 0.3401, 0.478, 0], ["Hf", "4g", 0.384, 0.9154, 0], ["Hf", "4g", 0.4022, 0.2462, 0], ["P", "4g", 0.0563, 0.2881, 0], ["P", "4g", 0.1879, 0.8504, 0], ["P", "4g", 0.2549, 0.0913, 0]]}}, "values": {"formation_energy_eV_per_atom": -1.096, "energy_above_hull_meV_per_atom": 0, "cohesive_energy_eV_per_atom": 6.47, "band_gap_eV": 0.0, "states_at_fermi_level_per_eV_per_atom": 0.51, "unenhanced_sommerfeld_coefficient_mJ_per_K2_per_mol_of_atoms": 1.2, "density_g_per_cm3": 11.71, "volume_Å3_per_atom": 18.34, "magnetic_order": "none", "formation_energy_with_spin_orbit_eV_per_atom": -1.098, "band_gap_with_spin_orbit_eV": 0.0, "states_at_fermi_level_with_spin_orbit_per_eV_per_atom": 0.52, "dimensions_of_bonding": 3, "is_polar": false, "nearest_neighbours_Å": {"Hf–P": 2.59}, "neighbours": {"Hf1": "3 P (1 at 2.69, 1 at 2.76 and 1 at 2.81 Å) and 11 Hf at 3.08 to 3.59 Å", "Hf2": "3 P (2 at 2.63 and 1 at 2.70 Å) and 11 Hf at 3.03 to 3.59 Å", "Hf3": "5 P (1 at 2.61, 2 at 2.66 and 2 at 2.68 Å) and 10 Hf at 3.08 to 3.59 Å", "Hf4": "4 P (2 at 2.65 and 2 at 2.73 Å) and 11 Hf at 3.11 to 3.59 Å", "Hf5": "4 P (1 at 2.59, 2 at 2.72 and 1 at 3.08 Å) and 10 Hf at 3.03 to 3.59 Å", "Hf6": "5 P (2 at 2.63, 2 at 2.66 and 1 at 2.94 Å) and 11 Hf at 3.12 to 3.59 Å", "P1": "8 Hf at 2.66 to 2.76 Å", "P2": "7 Hf at 2.59 to 2.69 Å", "P3": "9 Hf at 2.63 to 3.08 Å"}, "lowest_mixture_of_other_formulas": [{"formula": "Hf3P2", "space_group": "Pnma", "share_of_atoms": 0.556, "formation_energy_eV_per_atom": -1.26, "structure_is_from": "the Materials Project"}, {"formula": "Hf3P", "space_group": "P4_2/n", "share_of_atoms": 0.444, "formation_energy_eV_per_atom": -0.86, "structure_is_from": "the Materials Project"}], "energy_above_that_mixture_meV_per_atom": -13}, "notes_on_the_results": {"notes": ["Through its 3 to 5 P, each Hf shares a face with 0 to 1 Hf, edges with 3 to 11 Hf, and corners with 12 to 19 Hf (Hf–P–Hf 63 to 147°).", "Learned potentials relaxed some other structures of this formula and put them higher, and DFT didn't calculate them. The nearest are in space groups P-62m and C2/m, and are estimated to lie about 85 and 110 meV per atom higher.", "The relaxed crystal is itself among the listed phases, one from the Materials Project, and the Materials Project or the COD lists a sample in its space group.", "No lower state came from starting with parallel spins."]}, "run_times": {"relaxation_and_ground_state": ["The learned potential PET-MAD, first guess at the structure, which DFT may not use (36 atoms): 18 s on 4 vCPUs (AMD EPYC).", "r²SCAN single point, 5 runs (36 atoms): from 18 s (60 k-points, light settings) to 51 s (144 k-points) on 16 vCPUs (AMD EPYC), summing to 3.1 min.", "r²SCAN relaxation (36 atoms, 72 k-points, 6 steps): 55 s on 16 vCPUs (AMD EPYC).", "r²SCAN single point with band energies (36 atoms, 84 k-points, bands at 97 k-points): 93 s on 16 vCPUs (AMD EPYC).", "r²SCAN single point with density of states (36 atoms, 32 k-points, 256-point k-mesh for the density of states): 42 s on 16 vCPUs (AMD EPYC).", "r²SCAN+SOC single point with density of states (36 atoms, 32 k-points, 256-point k-mesh for the density of states): 3.7 min on 16 vCPUs (AMD EPYC).", "Together these used 2.7 vCPU-hours."]}}